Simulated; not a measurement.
{"material": "amorphous Al₀.₆La₀.₄O₀.₉₁N₀.₃₉ on GaN", "family": "amorphous insulators on GaN and silicon carbide", "design": {"channel": "GaN", "host": "Al", "guest": "La", "share": 0.4, "nitrogen": 0.3}, "what": "one cell of amorphous Al₀.₆La₀.₄O₀.₉₁N₀.₃₉", "formula": "Al30La20N20O45", "method": "Quenched from the melt with the learned potential PET-MAD, which also gave the vibrations, and relaxed with its cell in r²SCAN (our DFT code). The gap with vibrations is from one snapshot, so its difference from the gap at rest is noisy. A gap is at Γ. It passes over one filled level for every 20 anions, and up to as many empty ones that are spread over fewer than ten atoms. The optical permittivity is from r²SCAN in VASP.", "check_against_measurements": {"summary": "Barriers for holes were compared with 18 photoemission values from three groups, mostly of simple oxides on GaN. A change of insulator within one group's values was 0.63 eV off, against 1.03 eV for predicting no change, but among the metal oxides alone it was hardly better than predicting no change. Barriers for electrons failed the same check (1.6 eV off, no better than no change), and oxynitrides, the interface's own dipole and the other properties are unchecked.", "properties": {"barrier for holes": {"bar": "missed, with an error in a change of 0.63 eV, where 0.5 was allowed and predicting no change gives 1.03", "least_change_taken_as_resolved": "0.65 eV"}}, "failed": {"barrier for electrons": "an error in a change of 1.63 eV, against a bar of 0.50 and 1.60 for predicting no change"}}, "known_limit": "Against 12 measured cases on GaN and SiC, ten of this method's conduction edges were within about 0.8 eV, as often high as low. MgO's was about 3 eV too low, and that of an oxide of Al and Ti 1.5 eV too high. So a change in the barrier for electrons between insulators was no better than predicting none.", "caveats": ["By our own rule, a cell is partly crystallised if its cations' strongest Bragg peak is over half a perfect crystal's. Glassy ones have 0.15 to 0.4 of it, and some lie between.", "The hybrid's gaps of these glasses can miss those of real films by about 2 eV either way. Silica's is 9.9 eV against a measured 8.9 (Afanas'ev and Stesmans, 2000), and MgO's barriers on GaN are 2.3 eV for holes and 0.1 for electrons, against a measured 1.2 and 2.8 (Supardan and colleagues, 2019)."], "quench_ps": 14.1, "partly_crystallised": false, "density_g_cm3": 4.517, "optical_permittivity_zz": 3.844, "gap_ev": {"r2scan": 2.81, "hse06": 3.64, "dielectric_dependent_pbe0": 4.448, "dielectric_dependent_pbe0_with_vibrations": 4.419}, "cations": {"Al": {"anions_around": 4.167, "median_bond_angstrom": 1.838}, "La": {"anions_around": 6.45, "median_bond_angstrom": 2.506}}, "largest_force_left_ev_angstrom": 0.019, "structure_from_learned_potential": {"lattice_angstrom": [[11.921, 0.0, 0.0], [0.0, 11.921, 0.0], [0.0, 0.0, 11.921]], "sites_fractional": [["O", 0.5291, 0.3702, 0.6662], ["O", 0.7786, 0.622, 0.1148], ["O", 0.5512, 0.8472, 0.7561], ["N", 0.1237, 0.1842, 0.865], ["Al", 0.7216, 0.3503, 0.3359], ["O", 0.0487, 0.4394, 0.9126], ["O", 0.0837, 0.5498, 0.6755], ["Al", 0.1006, 0.4799, 0.0536], ["La", 0.9735, 0.2164, 0.1525], ["Al", 0.7974, 0.8473, 0.4402], ["N", 0.7303, 0.5371, 0.6531], ["Al", 0.1506, 0.3226, 0.9213], ["Al", 0.3157, 0.9197, 0.9802], ["La", 0.63, 0.9605, 0.6072], ["Al", 0.7508, 0.1855, 0.6165], ["O", 0.3218, 0.0927, 0.4188], ["Al", 0.0513, 0.0317, 0.3113], ["La", 0.739, 0.9979, 0.1606], ["Al", 0.1134, 0.8447, 0.8932], ["Al", 0.8204, 0.4148, 0.5853], ["O", 0.7916, 0.7258, 0.342], ["N", 0.5999, 0.1679, 0.5737], ["O", 0.3984, 0.422, 0.0314], ["O", 0.5502, 0.0851, 0.1412], ["Al", 0.3165, 0.9516, 0.4652], ["Al", 0.0801, 0.8506, 0.4858], ["O", 0.2698, 0.7773, 0.9315], ["N", 0.7043, 0.3769, 0.4848], ["O", 0.5986, 0.7251, 0.9427], ["N", 0.7217, 0.9379, 0.9475], ["O", 0.1213, 0.7602, 0.7679], ["Al", 0.266, 0.115, 0.8755], ["O", 0.0984, 0.883, 0.3301], ["La", 0.3066, 0.5968, 0.3885], ["La", 0.5401, 0.8259, 0.3714], ["O", 0.0908, 0.7026, 0.5051], ["La", 0.8445, 0.4645, 0.8785], ["Al", 0.2288, 0.843, 0.2578], ["N", 0.1957, 0.9281, 0.5586], ["O", 0.0305, 0.0687, 0.6705], ["O", 0.382, 0.6564, 0.7321], ["N", 0.9596, 0.4374, 0.5263], ["O", 0.1506, 0.1083, 0.2305], ["N", 0.7843, 0.0453, 0.6855], ["Al", 0.0798, 0.5464, 0.5131], ["La", 0.4031, 0.1629, 0.5905], ["O", 0.1969, 0.704, 0.2211], ["La", 0.6476, 0.2716, 0.098], ["N", 0.166, 0.3418, 0.0744], ["N", 0.9135, 0.0621, 0.2605], ["La", 0.2192, 0.5895, 0.8168], ["La", 0.3545, 0.0679, 0.2188], ["Al", 0.1377, 0.0726, 0.5658], ["La", 0.823, 0.0812, 0.8723], ["O", 0.0728, 0.097, 0.4404], ["La", 0.4481, 0.3343, 0.8537], ["O", 0.4499, 0.3334, 0.4478], ["O", 0.6918, 0.78, 0.53], ["N", 0.3457, 0.477, 0.2435], ["O", 0.2019, 0.2071, 0.5841], ["Al", 0.5736, 0.3155, 0.5291], ["Al", 0.0761, 0.0438, 0.8146], ["O", 0.8477, 0.8297, 0.1564], ["Al", 0.8419, 0.4957, 0.153], ["O", 0.5919, 0.3815, 0.2627], ["O", 0.8767, 0.6457, 0.8398], ["N", 0.9818, 0.9379, 0.8758], ["O", 0.3674, 0.1654, 0.7831], ["N", 0.93, 0.8823, 0.5232], ["N", 0.3665, 0.2531, 0.2318], ["O", 0.5537, 0.1884, 0.9392], ["La", 0.3239, 0.8466, 0.7143], ["O", 0.0523, 0.5498, 0.3586], ["Al", 0.6636, 0.4083, 0.7177], ["Al", 0.9583, 0.4317, 0.368], ["Al", 0.306, 0.3501, 0.1347], ["La", 0.9566, 0.7091, 0.6782], ["N", 0.3474, 0.8626, 0.3459], ["O", 0.4038, 0.6848, 0.0972], ["Al", 0.7449, 0.7335, 0.1994], ["La", 0.1969, 0.2609, 0.376], ["O", 0.2053, 0.4626, 0.5028], ["Al", 0.8071, 0.0989, 0.3708], ["O", 0.4294, 0.9467, 0.5639], ["Al", 0.9052, 0.0244, 0.5918], ["O", 0.2455, 0.387, 0.8189], ["O", 0.743, 0.2113, 0.2896], ["O", 0.6075, 0.7876, 0.1815], ["Al", 0.5168, 0.7693, 0.0613], ["La", 0.8656, 0.7926, 0.9669], ["O", 0.2188, 0.5759, 0.0386], ["Al", 0.4988, 0.0664, 0.0036], ["O", 0.6273, 0.4503, 0.8555], ["N", 0.4736, 0.9091, 0.9877], ["La", 0.5762, 0.646, 0.7613], ["O", 0.9869, 0.5342, 0.1253], ["O", 0.2555, 0.8862, 0.1171], ["La", 0.6846, 0.5838, 0.4547], ["O", 0.8087, 0.391, 0.0557], ["Al", 0.5959, 0.8719, 0.8953], ["O", 0.0748, 0.764, 0.0204], ["O", 0.8528, 0.1436, 0.5065], ["O", 0.0264, 0.3155, 0.3086], ["Al", 0.36, 0.5473, 0.106], ["Al", 0.2175, 0.7297, 0.0669], ["Al", 0.4498, 0.3631, 0.3013], ["N", 0.7911, 0.3126, 0.7064], ["N", 0.2186, 0.9682, 0.8528], ["O", 0.3438, 0.0839, 0.0028], ["La", 0.0962, 0.3459, 0.6664], ["O", 0.8014, 0.1564, 0.0562], ["N", 0.8239, 0.4598, 0.2985], ["N", 0.7145, 0.9664, 0.3846], ["O", 0.4993, 0.6445, 0.4193], ["La", 0.9977, 0.6952, 0.2487]]}, "structure_after_r2scan": {"lattice_angstrom": [[11.624, -0.013, -0.185], [-0.013, 12.031, 0.457], [-0.185, 0.457, 12.079]], "sites_fractional": [["O", 0.5358, 0.373, 0.6567], ["O", 0.785, 0.6287, 0.1218], ["O", 0.5581, 0.8532, 0.7546], ["N", 0.117, 0.1958, 0.8552], ["Al", 0.7299, 0.3546, 0.3389], ["O", 0.0449, 0.4459, 0.9213], ["O", 0.0629, 0.551, 0.6817], ["Al", 0.1041, 0.4743, 0.0594], ["La", 0.9609, 0.2246, 0.1546], ["Al", 0.7997, 0.844, 0.4394], ["N", 0.7602, 0.5277, 0.6475], ["Al", 0.1452, 0.3256, 0.9235], ["Al", 0.3064, 0.9289, 0.9767], ["La", 0.6397, 0.9572, 0.5952], ["Al", 0.7542, 0.1812, 0.6143], ["O", 0.3279, 0.0904, 0.4145], ["Al", 0.0505, 0.026, 0.309], ["La", 0.7445, 0.9951, 0.154], ["Al", 0.1003, 0.845, 0.9013], ["Al", 0.8361, 0.4023, 0.5874], ["O", 0.7901, 0.73, 0.3429], ["N", 0.5999, 0.1658, 0.5732], ["O", 0.4077, 0.4321, 0.0267], ["O", 0.55, 0.0694, 0.135], ["Al", 0.32, 0.9486, 0.4655], ["Al", 0.0776, 0.8449, 0.4887], ["O", 0.252, 0.7884, 0.9328], ["N", 0.7123, 0.3712, 0.4862], ["O", 0.5982, 0.7321, 0.9489], ["N", 0.717, 0.9482, 0.9494], ["O", 0.0635, 0.7478, 0.7999], ["Al", 0.2636, 0.1263, 0.867], ["O", 0.0972, 0.8782, 0.3293], ["La", 0.3065, 0.574, 0.386], ["La", 0.5414, 0.8213, 0.3646], ["O", 0.0718, 0.6986, 0.5065], ["La", 0.8419, 0.4706, 0.8853], ["Al", 0.2295, 0.8429, 0.2583], ["N", 0.1997, 0.9178, 0.5594], ["O", 0.0348, 0.0626, 0.6672], ["O", 0.3834, 0.6662, 0.7535], ["N", 0.9757, 0.4223, 0.5264], ["O", 0.1496, 0.1084, 0.2291], ["N", 0.7878, 0.039, 0.6888], ["Al", 0.08, 0.5477, 0.5241], ["La", 0.4065, 0.1523, 0.5909], ["O", 0.2052, 0.704, 0.2276], ["La", 0.6282, 0.2692, 0.1106], ["N", 0.1718, 0.3348, 0.0743], ["N", 0.9077, 0.0637, 0.2615], ["La", 0.2001, 0.596, 0.8166], ["La", 0.3566, 0.0684, 0.2131], ["Al", 0.1385, 0.061, 0.5631], ["La", 0.8175, 0.0963, 0.8699], ["O", 0.0743, 0.0855, 0.4345], ["La", 0.4477, 0.3469, 0.8443], ["O", 0.4467, 0.3327, 0.4425], ["O", 0.7058, 0.7683, 0.539], ["N", 0.3424, 0.4639, 0.2365], ["O", 0.2033, 0.1964, 0.5703], ["Al", 0.5745, 0.3151, 0.5285], ["Al", 0.0728, 0.0504, 0.815], ["O", 0.8505, 0.8295, 0.1517], ["Al", 0.8406, 0.4964, 0.1573], ["O", 0.6001, 0.3956, 0.2632], ["O", 0.8078, 0.658, 0.8353], ["N", 0.9782, 0.9534, 0.8912], ["O", 0.3608, 0.1885, 0.775], ["N", 0.9283, 0.8829, 0.5268], ["N", 0.406, 0.2492, 0.2136], ["O", 0.5472, 0.1977, 0.9406], ["La", 0.3411, 0.8518, 0.7285], ["O", 0.0746, 0.5445, 0.3649], ["Al", 0.6743, 0.4058, 0.7099], ["Al", 0.9734, 0.4296, 0.3718], ["Al", 0.3194, 0.3467, 0.127], ["La", 0.9205, 0.6952, 0.6683], ["N", 0.3509, 0.8737, 0.3448], ["O", 0.3958, 0.6874, 0.0945], ["Al", 0.745, 0.7349, 0.1993], ["La", 0.2003, 0.2448, 0.3656], ["O", 0.2183, 0.4772, 0.5359], ["Al", 0.8022, 0.0961, 0.3685], ["O", 0.4344, 0.9465, 0.568], ["Al", 0.9061, 0.0179, 0.595], ["O", 0.2424, 0.3971, 0.8264], ["O", 0.744, 0.2193, 0.2903], ["O", 0.6037, 0.788, 0.1785], ["Al", 0.5116, 0.7737, 0.0576], ["La", 0.8584, 0.7984, 0.9617], ["O", 0.2156, 0.578, 0.0413], ["Al", 0.4984, 0.066, 0.9965], ["O", 0.6339, 0.4536, 0.8406], ["N", 0.4667, 0.9122, 0.9732], ["La", 0.599, 0.6523, 0.7725], ["O", 0.99, 0.5244, 0.1288], ["O", 0.2578, 0.8876, 0.1161], ["La", 0.6903, 0.577, 0.4548], ["O", 0.7979, 0.3978, 0.0645], ["Al", 0.5948, 0.8783, 0.8928], ["O", 0.0677, 0.7639, 0.0394], ["O", 0.8475, 0.1347, 0.5029], ["O", 0.0288, 0.316, 0.3074], ["Al", 0.3614, 0.5461, 0.1023], ["Al", 0.2212, 0.7296, 0.0728], ["Al", 0.458, 0.3623, 0.2969], ["N", 0.7944, 0.2986, 0.7075], ["N", 0.2179, 0.9804, 0.8439], ["O", 0.3401, 0.0866, 0.9967], ["La", 0.1225, 0.3371, 0.6639], ["O", 0.7952, 0.164, 0.0539], ["N", 0.8337, 0.4661, 0.3051], ["N", 0.7085, 0.9629, 0.3829], ["O", 0.5015, 0.6381, 0.4162], ["La", 0.001, 0.6889, 0.2373]]}, "run_times": ["r²SCAN and HSE06 on the channel's crystal in our DFT code (4 atoms): 11 s on 16 vCPUs (Intel Xeon).", "melt, quench and vibrations of the glass with PET-MAD, 6 runs (115 atoms): 1,053 to 2,786 s each on 4 vCPUs (AMD EPYC, Intel Xeon).", "r²SCAN relaxation of the glass in our DFT code, 6 runs (115 atoms): 162 to 498 s each on 16 vCPUs (AMD EPYC, Intel Xeon).", "levels of the glass in our DFT code, once with HSE06 and twice with dielectric-dependent PBE0, 6 runs (115 atoms): 382 to 1,096 s each on 16 vCPUs (AMD EPYC, Intel Xeon).", "melt and quench of the insulator on the channel with PET-MAD, 10 runs (291 atoms): 947 to 2,076 s each on 16 vCPUs (AMD EPYC).", "r²SCAN relaxation of the stack in our DFT code, 10 runs (381 atoms): 476 to 1,132 s each on 16 vCPUs (Intel Xeon)."]}